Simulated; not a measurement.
{"formula": "Tl2RaBr8", "space_group": "C2/m", "property": "electric field gradients and quadrupole couplings", "method": {"name": "r²SCAN+rVV10", "program": "dft", "known_error": "In our tests on 74 crystals, 83 quadrupole couplings of various elements lay typically 10% from the measured ones, and within 25% four times in five, though small ones can be far off."}, "notes": ["The gradients are for atoms at rest. Vzz is the tensor's principal value of largest size. A coupling is the size of eQVzz/h, for the isotope's tabulated quadrupole moment Q (Stone, IAEA, INDC(NDS)-0833, 2021). A site's number counts its element's sites in the structure's order.", "Spin–orbit coupling is left out, which can move the gradients at and beside Tl. In our tests it moved some heavy elements' by next to nothing, and Bi's in Bi₂Se₃ by over half.", "We haven't compared a gradient at Tl and Ra with measurement, so the known error doesn't cover it.", "The remaining notes are on the crystal's structure and ground state.", "Nearly all the compounds of Ra from which the hull is built are copies of like elements' compounds, so a missing competing phase is likelier than usual.", "The gap of a halide in r²SCAN+rVV10 is typically 25 to 35% too narrow, by our tests."], "caution": "Some of these results are doubtful; see the notes after them.", "values": {"sites": {"Tl": {"Vzz_1e21_V_per_m2": -16.8, "asymmetry": 0.26}, "Ra": {"Vzz_1e21_V_per_m2": 12.7, "asymmetry": 0.85}, "Br1": {"Vzz_1e21_V_per_m2": 37.2, "asymmetry": 0.01, "Vzz_axis": "towards a neighbouring Tl", "isotope": "79Br", "quadrupole_coupling_size_MHz": 278, "highest_NQR_line_MHz": 139}, "Br2": {"Vzz_1e21_V_per_m2": 50.2, "asymmetry": 0.16, "Vzz_axis": "towards a neighbouring Tl", "isotope": "79Br", "quadrupole_coupling_size_MHz": 375, "highest_NQR_line_MHz": 188}, "Br3": {"Vzz_1e21_V_per_m2": 42.1, "asymmetry": 0.11, "Vzz_axis": "towards a neighbouring Tl", "isotope": "79Br", "quadrupole_coupling_size_MHz": 314, "highest_NQR_line_MHz": 157}}}, "structure": {"cell": {"a": 14.73, "b": 7.416, "c": 7.94, "beta": 108.41}, "sites": [["Tl", "4i", 0.2195, 0, 0.7064], ["Ra", "2a", 0, 0, 0], ["Br", "4i", 0.1886, 0, 0.3604], ["Br", "4i", 0.4032, 0, 0.8074], ["Br", "8j", 0.1242, 0.2597, 0.7928]], "relaxed_in": "r²SCAN+rVV10", "starting_structure": "a guess, made by putting other elements into another crystal's structure, with its cell estimated from like compounds, by learned potentials and a fit to DFT's volumes"}, "ground_state": {"method": "r²SCAN+rVV10", "program": "dft", "energy_above_hull_meV_per_atom": 57, "magnetic_order": "none"}, "notes_on_the_results": {"notes": ["By Löwdin's projections, Br1's p orbital along the axis of Vzz holds 1.57 electrons, and the two across it 1.89 each on average; Br2's p orbital along the axis of Vzz holds 1.48 electrons, and the two across it 1.90 each on average; Br3's p orbital along the axis of Vzz holds 1.53 electrons, and the two across it 1.89 each on average. These counts move charge from anions to cations, so they compare only between sites with like neighbours, and to about 0.03 electron. In our tests such counts followed large changes of a gradient, but not always those of about 10%.", "Where the asymmetry is near 1, Vzz's sign and axis say little."]}, "run_times": {"this_property": ["r²SCAN+rVV10 single point with electric field gradients (11 atoms, 96 k-points): 12 s on 16 vCPUs (Intel Xeon).", "r²SCAN+rVV10 single point (11 atoms, 96 k-points): 19 s on 16 vCPUs (Intel Xeon).", "Together these used 8.3 vCPU-minutes."]}}